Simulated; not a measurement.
{"formula": "Pd7SnSb2", "space_group": "I4/mmm", "property": "electric field gradients and quadrupole couplings", "method": {"name": "r²SCAN", "program": "our DFT code", "known_error": "In our tests on 74 crystals, 83 quadrupole couplings of various elements lay typically 10% from the measured ones, and within 25% four times in five, though small ones can be far off."}, "notes": ["The gradients are for atoms at rest. Vzz is the tensor's principal value of largest size. A coupling is the size of eQVzz/h, for the isotope's tabulated quadrupole moment Q (Stone, IAEA, INDC(NDS)-0833, 2021). A site's number counts its element's sites in the structure's order.", "Spin–orbit coupling is left out, which can move the gradients at and beside Sn and Sb. In our tests it moved some heavy elements' by next to nothing, and Bi's in Bi₂Se₃ by over half."], "caution": "Some of these results are doubtful; see the notes after them.", "structure": {"cell": {"a": 4.025, "c": 22.144}, "sites": [["Pd", "2a", 0, 0, 0], ["Pd", "4d", 0, 0.5, 0.25], ["Pd", "8g", 0, 0.5, 0.0899], ["Sn", "2b", 0, 0, 0.5], ["Sb", "4e", 0, 0, 0.1687]], "relaxed_in": "r²SCAN", "starting_structure": "a calculated one from the Alexandria database"}, "values": {"sites": {"Pd1": {"Vzz_1e21_V_per_m2": -6.2, "asymmetry": 0.0, "isotope": "105Pd", "quadrupole_coupling_size_MHz": 98.9, "highest_NQR_line_MHz": 29.7}, "Pd2": {"Vzz_1e21_V_per_m2": 4.41, "asymmetry": 0.0, "isotope": "105Pd", "quadrupole_coupling_size_MHz": 70.3, "highest_NQR_line_MHz": 21.1}, "Pd3": {"Vzz_1e21_V_per_m2": 4.51, "asymmetry": 0.58, "isotope": "105Pd", "quadrupole_coupling_size_MHz": 72.0, "highest_NQR_line_MHz": 20.4}, "Sn": {"Vzz_1e21_V_per_m2": -2.21, "asymmetry": 0.0}, "Sb": {"Vzz_1e21_V_per_m2": -8.64, "asymmetry": 0.0, "Vzz_axis": "along c", "isotope": "121Sb", "quadrupole_coupling_size_MHz": 113, "highest_NQR_line_MHz": 34.0}}}, "ground_state": {"method": "r²SCAN", "program": "our DFT code", "energy_above_hull_meV_per_atom": 30, "magnetic_order": "none"}, "notes_on_the_results": {"notes": ["By Löwdin's projections, Sb's p orbital along the axis of Vzz holds 1.19 electrons, and the two across it 1.09 each on average. These counts move charge from anions to cations, so they compare only between sites with like neighbours, and to about 0.03 electron. In our tests an imbalance of under 0.2 electron followed the gradient poorly.", "The gradient at Pd1, Pd2 and Pd3 is what is left of large parts that cancel. In our repeats of gradients over 0.3 × 10²¹ V/m² that passed our other checks, our DFT code's and VASP's sizes differed by over a quarter at 3 of 36 sites of Pd and 12 of 55 of Pt.", "At Pd1, Pd2, Pd3 and Sn, a coarser mesh of k-points may change the gradient by up to a quarter, or by 0.04 × 10²¹ V/m² where it is small."]}, "run_times": {"this_property": ["Our DFT code, r²SCAN single point with electric field gradients (10 atoms, 2,304 k-points): 18 s on 16 vCPUs (AMD EPYC).", "Our DFT code, r²SCAN single point with electric field gradients (10 atoms, 1,024 k-points): 37 s on 4 vCPUs (AMD EPYC).", "Our DFT code, r²SCAN single point (10 atoms, 576 k-points): 32 s on 4 vCPUs (AMD EPYC).", "Together these used 9.4 vCPU-minutes."]}}